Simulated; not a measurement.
{"title": "The resistivity that dilute Cd adds to Ta", "method": "Plane-wave PAW DFT in our DFT code, at 570 eV with a Fermi–Dirac smearing of 0.1 eV. In a small cell of 64 sites, r²SCAN relaxed each defect from one or more shaken starts with no symmetry, and the lowest end was searched for lower electronic and magnetic states in each functional but LAK, which is run without spin, and only where r²SCAN finds no moment. A moment that gains under 0.01 eV is dropped. That form, and up to two within 0.2 eV of it, were then relaxed with their symmetry held in a large cell of 216 sites at the crystal's own lattice, which chose between them. The resistivity is that of a lone defect in the infinite metal, to all orders in the large cell's self-consistent potential (on 4×4×4 k-points), and is averaged over its equivalent sites and orientations. One at.% is one defect for each 100 of the crystal's atoms. PBEsol, RPBE and LAK take the same structure, scaled to their own volume of the crystal. It's the cold, dilute limit, with no phonons, clusters or Kondo effect, and with no spin–orbit coupling unless that is named.", "our tests": "In our r²SCAN tests on about ten symmetric defects in six good metals, a denser mesh or a smearing of 0.04 eV changed the resistivity by at most 2%, and a cell of half the size by at most 4% (or 5% for one very weak scatterer). On 28 impurities' places, about twice as many fresh starts of the same kinds found nothing lower by more than about 0.01 eV, but other kinds of start often did. The functionals' spread is no bound on the error. Where H, B, C, N, O, F, P, S, Cl or Ar stands for a host atom, it was also searched from farther off that site. That found a lower form or pair at about one site in five, as their records say. Other guests had that search only in a few roomy hosts. About 600 of the searched sites also had a wider search in VASP, which led to a still lower form or pair at about 4% of them, so some of the rest probably have one too.", "lab check": "This method passed its lab check on elemental metals. The main method differed from the measured residual resistivities of 67 solutes and vacancies, in 12 elemental metals, by 30% on average, where our limit for passing is 35%. The 6 vacancies were off by a factor of 1.6 on average (5 too high), and the 12 solutes in cobalt by a factor of 1.6 on average (11 too low). The worst was a magnetic solute, too low by a factor of 4.9 in r²SCAN, but within a quarter in three other functionals. The main method differed from 6 less certain values, among them Ru's only two, by a factor of 2.3 on average. We found no measurement for Rh, Ir or a compound.", "host": {"formula": "Ta", "structure": "bcc", "space group": "Im-3m (229)", "a, b and c in r²SCAN, Å": [3.305, 3.305, 3.305]}, "defects": [{"defect": "Cd on the Ta site", "the added resistivity in the dilute limit, in µΩ·cm per at.%, as a mean over directions": {"r²SCAN": 5.38, "PBEsol": 5.01, "RPBE": 5.38, "LAK": 6.41}, "the methods' range, as % of their mean": 25, "that resistivity from the small cell, in r²SCAN": {"relaxed": 5.1, "with the host's atoms left on their sites": 4.79, "relaxed, with spin–orbit coupling": 5.19}, "the relaxed defect, in r²SCAN": {"nearest atoms' distances from it, Å (and those of their sites in the perfect crystal)": ["8 Ta at 2.94 (2.86)", "6 Ta at 3.32 (3.31)"], "largest move of a host atom, Å": 0.08, "swelling of the crystal at a fixed number of sites, Å³, from the stress": 1.7, "Bader charge, e": -0.72}, "search": {"starts": 1}}], "series": ["The resistivity of Cd in place of an atom in conductors for wiring", "The resistivity of foreign atoms on the Ta site of Ta"], "structures, in r²SCAN": {"crystal": {"primitive vectors, Å": [[-1.6527, 1.6527, 1.6527], [1.6527, -1.6527, 1.6527], [1.6527, 1.6527, -1.6527]], "atoms, Å": ["Ta 0 0 0"], "supercell, in primitive vectors": [[6, 0, 0], [0, 6, 0], [0, 0, 6]]}, "Cd on the Ta site": {"place in the crystal, Å": [0.0, 0.0, 0.0], "nearest atoms, from there": ["Cd 0 0 0", "Ta 1.698 1.698 -1.698", "Ta -1.698 -1.698 1.698", "Ta 1.698 -1.698 1.698", "Ta -1.698 1.698 -1.698", "Ta -1.698 1.698 1.698", "Ta 1.698 1.698 1.698", "Ta 1.698 -1.698 -1.698", "Ta -1.698 -1.698 -1.698", "Ta 3.317 0 0", "Ta -3.317 0 0", "Ta 0 3.317 0", "Ta 0 0 3.317", "Ta 0 -3.317 0", "Ta 0 0 -3.317", "Ta 0 -3.303 3.303", "Ta 0 3.303 -3.303", "Ta -3.303 0 3.303", "Ta 3.303 3.303 0", "Ta 3.303 0 3.303", "Ta -3.303 3.303 0", "Ta 0 3.303 3.303", "Ta 0 -3.303 -3.303", "Ta 3.303 0 -3.303", "Ta 3.303 -3.303 0", "Ta -3.303 0 -3.303", "Ta -3.303 -3.303 0"]}}, "run_times": ["r²SCAN relaxation of the perfect crystal in our DFT code (1 atoms): 8 s on 8 vCPUs (AMD EPYC).", "r²SCAN relaxations from several starts, without symmetry, in our DFT code (64 atoms): 1,879 s on 16 vCPUs (AMD EPYC 9755).", "r²SCAN search for lower electronic states in our DFT code (64 atoms): 1,952 s on 16 vCPUs (Intel Xeon).", "PBEsol stresses of the perfect crystal, for its volume, in our DFT code (1 atoms): 8 s on 8 vCPUs (AMD EPYC).", "PBEsol search for lower electronic states in our DFT code (64 atoms): 529 s on 16 vCPUs (AMD EPYC).", "RPBE stresses of the perfect crystal, for its volume, in our DFT code (1 atoms): 8 s on 8 vCPUs (AMD EPYC).", "RPBE search for lower electronic states in our DFT code (64 atoms): 465 s on 16 vCPUs (Intel Xeon 6975P-C).", "r²SCAN relaxation in our DFT code (216 atoms): 957 s on 16 vCPUs (Intel Xeon Platinum 8259CL).", "r²SCAN residual resistivity in our DFT code, in which at least one calculation stopped for want of memory: 633 s on 16 vCPUs (Intel Xeon 6975P-C).", "r²SCAN residual resistivity in our DFT code (216 atoms): 33 s on one H100.", "PBEsol residual resistivity in our DFT code, in which at least one calculation stopped for want of memory: 954 s on 16 vCPUs (AMD EPYC 9755).", "PBEsol residual resistivity in our DFT code (216 atoms): 28 s on one H100.", "RPBE residual resistivity in our DFT code, in which at least one calculation stopped for want of memory: 488 s on 16 vCPUs (Intel Xeon 6975P-C).", "RPBE residual resistivity in our DFT code (216 atoms): 432 s on 32 vCPUs (Intel Xeon).", "LAK stresses of the perfect crystal, for its volume, in our DFT code (1 atoms): 8 s on 8 vCPUs (AMD EPYC).", "LAK residual resistivity in our DFT code, in which at least one calculation stopped for want of memory: 347 s on 16 vCPUs (Intel Xeon 6975P-C).", "LAK residual resistivity in our DFT code (216 atoms): 40 s on one H100.", "r²SCAN residual resistivity in our DFT code, 2 runs (64 atoms): 160 to 234 s each on 16 vCPUs (Intel Xeon 6975P-C, Intel Xeon Platinum 8488C).", "r²SCAN+SOC residual resistivity in our DFT code, in which at least one calculation stopped for want of memory: 830 s on 16 vCPUs (Intel Xeon 6975P-C).", "r²SCAN+SOC residual resistivity in our DFT code (64 atoms): 28 s on one H100.", "r²SCAN single point on the perfect supercell in our DFT code, 2 runs (64 to 216 atoms): 75 to 311 s each on 16 vCPUs (Intel Xeon, Intel Xeon 6975P-C).", "PBEsol single point on the perfect supercell in our DFT code (216 atoms): 241 s on 16 vCPUs (Intel Xeon 6975P-C).", "RPBE single point on the perfect supercell in our DFT code (216 atoms): 141 s on 16 vCPUs (AMD EPYC).", "r²SCAN stresses of the perfect crystal, for its volume, in our DFT code (1 atoms): 9 s on 8 vCPUs (AMD EPYC)."]}